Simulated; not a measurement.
{"formula": "Ca3Ga2Ge4", "space_group": "C2/m", "property": "Bader charges", "method": {"name": "r²SCAN, with Bader's analysis of the density", "program": "our DFT code", "known_error": "In our tests on over 100 crystals, our DFT code's and VASP's mean charges of an element differed by 0.01 e in the median, and by about 0.3 e at most, in perchlorates, where our DFT code's match a calculation with all the electrons."}, "notes": ["Sites are numbered by element in the order of the structure's list, and are given only where an element's atoms differ by 0.05 e or more.", "A Bader charge is not an oxidation state: in a salt it's usually smaller, and in an alloy it also counts how the atoms share the space.", "Our own script averages the atoms' charges, and gives any maximum of the density on a bond between two like atoms of a non-metal or metalloid to those atoms.", "Electrons between the atoms, as in an electride, count as an atom's unless the density has a maximum there."], "values": {"mean_charges_e": {"Ca": 1.38, "Ga": 0.03, "Ge": -1.05}, "charges_of_unlike_sites_e": {"Ge1": -1.16, "Ge2": -0.94}, "mean_basin_volumes_Å3": {"Ca": 14.7, "Ga": 19.2, "Ge": 29.3}}, "structure": {"cell": {"a": 12.04, "b": 4.054, "c": 8.733, "beta": 110.47}, "sites": [["Ca", "2a", 0, 0, 0], ["Ca", "4i", 0.3882, 0, 0.3127], ["Ga", "4i", 0.2971, 0, 0.6576], ["Ge", "4i", 0.0968, 0, 0.3874], ["Ge", "4i", 0.2943, 0, 0.9516]], "relaxed_in": "r²SCAN", "starting_structure": "a calculated one from the Alexandria database"}, "ground_state": {"method": "r²SCAN", "program": "our DFT code", "energy_above_hull_meV_per_atom": 50, "magnetic_order": "none"}, "run_times": {"this_property": ["Our DFT code, r²SCAN single point with Bader charges (9 atoms, 480 k-points): 14 s on 16 vCPUs (AMD EPYC)."]}}